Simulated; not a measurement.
{"formula": "Y4RhIr", "space_group": "C2/c", "property": "orbital make-up of the electronic states", "method": {"name": "r²SCAN, with Löwdin's projections of the states", "program": "our DFT code", "known_error": "In our tests on 61 crystals, our DFT code and VASP agreed within 0.05 eV on a centre and 1 point on a share nine times in ten, but another choice of orbitals often changes a share by 10 to 60% of itself, and typically moves a centre by 0.1 eV, or by 0.3 for an early metal's d and 0.7 for a metal's p."}, "notes": ["Our DFT code projects the states on free atoms' orbitals, made orthogonal by Löwdin's method, and our own script averages over energy, so counts and shares are approximate.", "A shell's centre is the mean energy of the middle 80% of its filled states, over all its element's atoms, and its marks are the means around their 10% and 90% points. Its count includes its share of the bonds, so a formally empty shell has one too.", "Energies are from the Fermi level, and states are counted down to −12 eV, or −17 for Y 4d. A shell may have gaps between its marks, so its centre is a mean and needn't be a level. Weight in a distant band can pull a mark far out, and the centre too.", "Densities of states are of both spins, and are converged to about 5%, except beside narrow peaks and in dips. Those at the Fermi level are averaged over about 0.1 eV, so beside a steep edge they take in its tail.", "The rest of the states lies in shells that aren't named, such as most elements' outer s, or in no orbital, as between the atoms. Most metals' empty p shells aren't projected on, so their neighbours' counts and shares take in part of that weight.", "The d shell of Y is wide enough to take in part of the neighbours' states, so its weight in the filled states and at the Fermi level can be too high.", "These states are calculated without spin–orbit coupling, which would split Ir 5d."], "caution": "The crystal's structure or ground state is in some doubt; see the notes after the results.", "values": {"filled_shells": {"Y 4d": {"electrons_per_atom": 2.0, "centre_eV": -2.07, "lower_mark_eV": -3.7, "upper_mark_eV": -0.2}, "Rh 4d": {"electrons_per_atom": 8.4, "centre_eV": -2.79, "lower_mark_eV": -3.6, "upper_mark_eV": -1.9}, "Ir 5d": {"electrons_per_atom": 8.1, "centre_eV": -2.79, "lower_mark_eV": -3.4, "upper_mark_eV": -2.1}}, "states_at_the_fermi_level_per_eV_per_atom": 0.89, "mean_states_per_eV_per_atom_in_ranges_from_the_fermi_level": {"−1.5 to 0 eV": 0.55, "−0.3 to 0 eV": 0.82, "0 to 0.3 eV": 0.91, "0 to 1.5 eV": 1.1}, "shares_at_the_fermi_level_percent": {"Y 4d": 72, "Ir 5d": 4, "Rh 4d": 4, "the rest": 19}, "states_at_the_fermi_level_per_eV_per_atom_of_its_element": {"Y 4d": 0.97, "Rh 4d": 0.21, "Ir 5d": 0.24}}, "structure": {"cell": {"a": 8.955, "b": 13.175, "c": 6.3, "beta": 125.45}, "sites": [["Y", "8f", 0.1354, 0.181, 0.1052], ["Y", "8f", 0.1955, 0.4378, 0.2644], ["Rh", "4e", 0, 0.9986, 0.25], ["Ir", "4e", 0, 0.6355, 0.25]], "relaxed_in": "r²SCAN", "starting_structure": "a calculated one from the Alexandria database"}, "ground_state": {"method": "r²SCAN", "program": "our DFT code", "energy_above_hull_meV_per_atom": 45, "magnetic_order": "ferromagnetic", "kind_of_order_is_decided_in_this_method": false}, "notes_on_the_results": {"notes": ["Within 1.5 eV of the Fermi level the density of states, per eV and atom and averaged over about 0.1 eV, is highest (1.40) at +1.25 eV. Within 1.5 eV of the Fermi level it is lowest (0.38) at −0.70 eV.", "The remaining notes are on the crystal's structure and ground state.", "The magnetic order is undecided, since the lowest states are too close to rank with confidence. DFT often gives a metal weak moments that the real one lacks, so this one's may not be real."]}, "run_times": {"this_property": ["Our DFT code, r²SCAN single point with density of states (12 atoms, 7×7×7 k-mesh, 12×12×12 k-mesh for the density of states, spin-polarised): 4.8 min on 16 vCPUs (Intel Xeon)."]}}